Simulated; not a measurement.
{"formula": "SrGa2S4", "space_group": "Fddd", "property": "lattice thermal conductivity", "of": {"temperature_K": 300}, "method": {"name": "the phonons' Boltzmann equation with three-phonon, four-phonon and isotope scattering, and wave-like tunnelling between branches, on forces from r²SCAN", "program": "The DFT code, phono3py 4.13 and FourPhonon 1.3, with our own scripts for the force constants", "known_error": "In our test of r²SCAN near 300 K on 44 crystals that are bonded in three dimensions, it lay typically 13% above single crystals' measured values and 50% above polycrystals', and one in ten was off by a factor of 2."}, "notes": ["The crystal is taken as perfectly ordered, and any mixing of its elements on one kind of site, as in a solid solution, would usually lower the conductivity, and greatly if their masses differ widely.", "The conductivity is a mean over directions, for the perfect lattice as it is at 0 K, whether or not that survives to this temperature.", "The force constants were fitted to the forces in 36 randomly displaced supercells, with Born charges found by perturbation theory with r²SCAN.", "The strongest bonds set the cubic forces' share, which says little of a loosely held atom.", "The carriers' medians are weighted by the heat that each mode carries, and that of the free path needn't be the product of the other two. These medians follow whichever modes still carry the heat, so more scattering can raise them.", "Branches are counted from the lowest at each wavevector.", "The phonons' mesh has 180 wavevectors, and a listed mode's share of the heat is that of all its equivalent wavevectors together. The modes nearest Γ also stand for the longer waves that the mesh misses, so their shares, and those of the lowest frequencies, depend on the mesh.", "Tunnelling between branches is in the conductivity, and is left out of the shares of the heat and of the medians.", "An element's sites are numbered in the order in which the structure lists them.", "Wavevectors q are in the reciprocal axes of the conventional cell.", "The remaining notes are on the crystal's structure and ground state.", "The gap in r²SCAN is typically 20 to 30% too narrow, by our tests."], "structure": {"origin_choice": 2, "cell": {"a": 12.257, "b": 20.592, "c": 21.041}, "sites": [["Sr", "8a", 0.125, 0.125, 0.125], ["Sr", "8b", 0.125, 0.125, 0.625], ["Sr", "16g", 0.125, 0.125, 0.3733], ["Ga", "32h", 0.0858, 0.3037, 0.2498], ["Ga", "32h", 0.1235, 0.2627, 0.7505], ["S", "32h", 0.0011, 0, 0.9182], ["S", "32h", 0.0012, 0.2503, 0.6685], ["S", "32h", 0.0062, 0.3451, 0.499], ["S", "32h", 0.0149, 0.0773, 0.751]], "relaxed_in": "r²SCAN", "starting_structure": "a calculated one from the Materials Project"}, "values": {"conductivity_W_per_m_K": 3.1, "conductivity_by_axis_W_per_m_K": {"a": 4.0, "b": 3.3, "c": 2.1}, "isotopically_pure_conductivity_W_per_m_K": 3.1, "conductivity_in_100_nm_grains_W_per_m_K": 1.8, "conductivity_by_axis_within_one_100_nm_grain_W_per_m_K": {"a": 2.2, "b": 2.0, "c": 1.1}, "frequency_below_which_heat_is_carried_in_100_nm_grains_cm-1": {"50%": 47, "90%": 111}, "percent_of_heat_by_the_lowest_three_branches_in_100_nm_grains": 56, "lattice_thermal_diffusivity_mm2_per_s": 2.0, "isochoric_heat_capacity_MJ_per_m3_K": 1.58, "heat_carriers": {"median_free_path_nm": 74, "median_speed_km_per_s": 2.5, "median_lifetime_ps": 24, "percent_of_heat_capacity_that_carries_half_the_heat": 0.33}, "frequency_below_which_heat_is_carried_cm-1": {"50%": 34, "90%": 71}, "percent_of_heat_by_frequency_cm-1": {"0 to 40": 62, "40 to 60": 22, "60 to 80": 8, "80 to 100": 2, "100 to 120": 1, "over 120": 5}, "percent_of_heat_by_branch": {"1": 22, "2": 25, "3": 27, "4": 5, "5": 3, "6": 2, "7 to 168": 16}, "modes_that_carry_the_most_heat": [{"branch": 3, "at": "q = (1/5, 0, 0)", "equivalent_wavevectors": 2, "frequency_cm-1": 29, "speed_km_per_s": 5.2, "lifetime_ps": 97, "percent_of_heat": 6.1}, {"branch": 3, "at": "q = (0, 1/3, 0)", "equivalent_wavevectors": 2, "frequency_cm-1": 27, "speed_km_per_s": 4.9, "lifetime_ps": 58, "percent_of_heat": 3.1}, {"branch": 2, "at": "q = (1/5, 1/3, 0)", "equivalent_wavevectors": 4, "frequency_cm-1": 24, "speed_km_per_s": 3.1, "lifetime_ps": 80, "percent_of_heat": 2.9}, {"branch": 2, "at": "q = (1/5, 1/3, 1/3)", "equivalent_wavevectors": 8, "frequency_cm-1": 27, "speed_km_per_s": 2.9, "lifetime_ps": 52, "percent_of_heat": 2.9}, {"branch": 1, "at": "q = (1/5, 0, 1/3)", "equivalent_wavevectors": 4, "frequency_cm-1": 20, "speed_km_per_s": 2.6, "lifetime_ps": 110, "percent_of_heat": 2.9}, {"branch": 3, "at": "q = (0, 0, 1/3)", "equivalent_wavevectors": 2, "frequency_cm-1": 21, "speed_km_per_s": 3.9, "lifetime_ps": 84, "percent_of_heat": 2.8}, {"branch": 3, "at": "q = (1/5, 0, 1/3)", "equivalent_wavevectors": 4, "frequency_cm-1": 35, "speed_km_per_s": 4.6, "lifetime_ps": 33, "percent_of_heat": 2.7}, {"branch": 3, "at": "q = (1/5, 1/3, 1/3)", "equivalent_wavevectors": 8, "frequency_cm-1": 43, "speed_km_per_s": 4.4, "lifetime_ps": 18, "percent_of_heat": 2.4}], "heat_capacity_weighted_anharmonic_linewidth_percent_of_frequency": 1.9, "cubic_forces_at_classical_thermal_displacements_percent_of_harmonic": 17, "four_phonon_percent_of_heat_carrying_phonons_scattering": 5, "tunnelling_percent_of_conductivity": 12}, "ground_state": {"method": "r²SCAN", "program": "dft", "energy_above_hull_meV_per_atom": 0, "magnetic_order": "none"}, "notes_on_the_results": {"notes": ["The conductivity would be 5% higher without four-phonon scattering, and 3% higher in the relaxation-time approximation.", "Our own correction for the longest sound waves, which phono3py's mesh samples poorly, gives 16% of the conductivity.", "The grains' walls are taken to scatter every phonon. The conductivity in grains includes 0.36 W/(m K) of tunnelling, which was calculated again with the walls' scattering added to the modes' widths. The values by axis within one grain include tunnelling.", "Tunnelling isn't calculated again for the mean values without four-phonon scattering and with one isotope of each element, but is held at 0.36 W/(m K).", "By the fitted force constants, the lowest optical mode at Γ is 57 cm⁻¹, moving the atoms mostly along b, with 58% of its kinetic energy on Ga (39% on Ga1 and 19% on Ga2) and 39% on S (12% on S3 and 12% on S4); and the lowest mode of the waves that double the cell, at the zone-boundary point q = (0, 0, 1), is 35 cm⁻¹, moving the atoms mostly along b, with 42% of its kinetic energy on Ga (23% on Ga1 and 19% on Ga2), 35% on S and 23% on Sr (12% on Sr3). Under 40 cm⁻¹ the fit can be off by tens of cm⁻¹, and can hide a weak instability. A mode can be low because its atoms are heavy, so these shares needn't show which atom is held most loosely.", "A separate calculation of its harmonic spectrum, by frozen waves, found no imaginary mode at its own wavevectors."]}, "run_times": {"this_property": ["Drawing of randomly displaced supercells: 5 s on 4 vCPUs (Intel Xeon).", "r²SCAN single point, 40 runs: from 24 s (168 atoms, 2 k-points) to 3.1 min (280 atoms, 4 k-points) on 16 vCPUs, summing to 50 min.", "r²SCAN DFPT permittivity and Born charges with their ground state (56 atoms, 2×2×2 k-mesh, further k-points of its own for the field's response): 3.0 min on 16 vCPUs (Intel Xeon).", "phono3py and FourPhonon, phonon Boltzmann transport with three-phonon scattering and randomly sampled four-phonon processes, after a fit of force constants to given forces (56 atoms, 180 three-phonon q-points): 48 min on 16 vCPUs (Intel Xeon).", "Together these used 27 vCPU-hours."]}}